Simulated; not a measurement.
{"formula": "Hf4VFe5", "space_group": "P4/mmm", "property": "magnetic ground state among collinear orders", "method": {"name": "r²SCAN", "program": "dft", "known_error": "On metals of V to Ni other than oxides and halides in our tests, it told rightly whether a magnet has a net moment or is an antiferromagnet in 82 of 96, made strong magnets' net moments 14% too large on average, and gave moments to 13 of 22 that have no magnetic order. Its competing phases and elements may have used any of our builds. Put on one zero, their energies agreed within 0.13 meV per atom in nine of ten, but about one magnetic run in fifty ended in another state."}, "notes": ["The moments are spins alone, and a site's is that within a sphere whose radius is about 0.4 of its atom's shortest bond.", "A label such as Hf1 counts that element's sites, in the structure's order.", "The values with spin–orbit coupling rest on a further run, with no atom moved and the spins started along c. All the others leave it out.", "The polarisation is averaged over about 0.1 eV.", "Moments that are too large can reverse the polarisation's sign, as they do in iron.", "r²SCAN puts the magnetic metals Cr, Fe and Co too low in energy beside many of their compounds, so one that has been made can seem unstable, most of all where that element is among its competing phases.", "In our tests r²SCAN made most magnetic metals' net moments too large, a few by over half. A weak moment can be several times too large, and even a large one may not be real."], "caution": "Some of these results are doubtful; see the notes after them.", "values": {"magnetic_order": "ferrimagnetic", "kind_of_order_is_decided_in_this_method": true, "net_moment_μB_per_formula_unit": 2.42, "magnetisation_T": 0.19, "site_moments_μB": {"Hf1": -0.34, "Hf2": -0.16, "V": -1.73, "Fe2": 2.43, "Fe3": 1.0}, "spin_polarisation_at_fermi_level_percent": 13, "with_spin_orbit": {"sizes_of_spin_moments_μB": {"Hf": {"from": 0.16, "to": 0.34}, "V": 1.73, "Fe": {"from": 0.01, "to": 2.43}}, "net_spin_moment_μB_per_formula_unit": 2.41}, "without_it_on_the_same_k_points": {"sizes_of_spin_moments_μB": {"Hf": {"from": 0.16, "to": 0.35}, "V": 1.74, "Fe": {"from": 0.03, "to": 2.44}}, "net_spin_moment_μB_per_formula_unit": 2.37}, "list_of_orders": [{"order": "the ground state's order (spins opposed in all of the Fe2–V pairs at 2.60 Å and none of the Fe2–Fe2 pairs at 2.77 Å)", "energy_meV_per_magnetic_atom": 0}, {"order": "spins opposed in none of the Fe2–Fe2 pairs at 2.77 Å, half of the Fe1–Fe1 pairs at 3.11 Å and none of the Fe1–Fe3 pairs at 3.16 Å (no moment on V)", "energy_meV_per_magnetic_atom": 69}, {"order": "spins opposed in all of the Fe2–Fe2 pairs at 2.77 Å, half of the Fe1–Fe1 pairs at 3.11 Å and none of the Fe1–Fe3 pairs at 3.16 Å (no moment on V)", "energy_meV_per_magnetic_atom": 80}]}, "structure": {"cell": {"a": 3.103, "c": 15.683}, "sites": [["Hf", "2g", 0, 0, 0.1985], ["Hf", "2g", 0, 0, 0.3994], ["V", "1a", 0, 0, 0], ["Fe", "1d", 0.5, 0.5, 0.5], ["Fe", "2h", 0.5, 0.5, 0.0883], ["Fe", "2h", 0.5, 0.5, 0.2987]], "relaxed_in": "r²SCAN", "starting_structure": "a guess, made by putting other elements into a known structure and scaling its cell"}, "ground_state": {"method": "r²SCAN", "program": "dft", "energy_above_hull_meV_per_atom": 110}, "notes_on_the_results": {"notes": ["By their coarse meshes of k-points, the list's energies can be several meV off.", "Spins are opposed in all of the Fe2–V pairs at 2.59 Å and in none of the Fe2–Fe2 pairs at 2.77 Å.", "This is the lowest state found from 37 collinear starts. The list's distances and energies, per magnetic atom, are from rougher runs with fewer k-points, on the structure relaxed from parallel spins. Some spins of a parallel start turned over by themselves, so there is no relaxed parallel state to compare with. The list leaves out further states, from +80 up. The atoms that count as magnetic here are all of the V and 4/5 of the Fe."]}}